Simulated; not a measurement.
{"material": "amorphous Ta₀.₇La₀.₃O₁.₆N₀.₄ on GaN", "family": "amorphous insulators on GaN and silicon carbide", "design": {"channel": "GaN", "host": "Ta", "guest": "La", "share": 0.3, "nitrogen": 0.2}, "what": "one cell of amorphous Ta₀.₇La₀.₃O₁.₆N₀.₄", "formula": "La10Ta23N13O53", "method": "Quenched from the melt with the learned potential PET-MAD, which also gave the vibrations, and relaxed with its cell in r²SCAN (our DFT code). The gap with vibrations is from one snapshot, so its difference from the gap at rest is noisy. A gap is at Γ. It passes over one filled level for every 20 anions, and up to as many empty ones that are spread over fewer than ten atoms. The optical permittivity is from r²SCAN in VASP.", "check_against_measurements": {"summary": "Barriers for holes were compared with 18 photoemission values from three groups, mostly of simple oxides on GaN. A change of insulator within one group's values was 0.63 eV off, against 1.03 eV for predicting no change, but among the metal oxides alone it was hardly better than predicting no change. Barriers for electrons failed the same check (1.6 eV off, no better than no change), and oxynitrides, the interface's own dipole and the other properties are unchecked.", "properties": {"barrier for holes": {"bar": "missed, with an error in a change of 0.63 eV, where 0.5 was allowed and predicting no change gives 1.03", "least_change_taken_as_resolved": "0.65 eV"}}, "failed": {"barrier for electrons": "an error in a change of 1.63 eV, against a bar of 0.50 and 1.60 for predicting no change"}}, "known_limit": "Against 12 measured cases on GaN and SiC, ten of this method's conduction edges were within about 0.8 eV, as often high as low. MgO's was about 3 eV too low, and that of an oxide of Al and Ti 1.5 eV too high. So a change in the barrier for electrons between insulators was no better than predicting none.", "caveats": ["By our own rule, a cell is partly crystallised if its cations' strongest Bragg peak is over half a perfect crystal's. Glassy ones have 0.15 to 0.4 of it, and some lie between.", "The hybrid's gaps of these glasses can miss those of real films by about 2 eV either way. Silica's is 9.9 eV against a measured 8.9 (Afanas'ev and Stesmans, 2000), and MgO's barriers on GaN are 2.3 eV for holes and 0.1 for electrons, against a measured 1.2 and 2.8 (Supardan and colleagues, 2019)."], "quench_ps": 13.8, "partly_crystallised": false, "density_g_cm3": 7.292, "optical_permittivity_zz": 4.452, "gap_ev": {"r2scan": 2.979, "hse06": 3.804, "dielectric_dependent_pbe0": 4.352, "dielectric_dependent_pbe0_with_vibrations": 4.207}, "cations": {"La": {"anions_around": 7.3, "median_bond_angstrom": 2.528}, "Ta": {"anions_around": 5.565, "median_bond_angstrom": 1.988}}, "largest_force_left_ev_angstrom": 0.034, "structure_from_learned_potential": {"lattice_angstrom": [[11.448, 0.0, 0.0], [0.0, 11.448, 0.0], [0.0, 0.0, 11.448]], "sites_fractional": [["O", 0.5927, 0.688, 0.4901], ["Ta", 0.2157, 0.0317, 0.6722], ["N", 0.5944, 0.9798, 0.8438], ["O", 0.2308, 0.0217, 0.2758], ["Ta", 0.9614, 0.4761, 0.2487], ["Ta", 0.0081, 0.8996, 0.5484], ["N", 0.5556, 0.4249, 0.1269], ["Ta", 0.162, 0.6887, 0.5758], ["O", 0.3914, 0.327, 0.9873], ["O", 0.722, 0.456, 0.4191], ["La", 0.4254, 0.8118, 0.556], ["O", 0.6503, 0.5998, 0.2763], ["O", 0.8342, 0.4981, 0.1279], ["O", 0.6122, 0.2843, 0.5263], ["N", 0.7913, 0.0938, 0.7302], ["La", 0.677, 0.9694, 0.3861], ["Ta", 0.5714, 0.9834, 0.03], ["Ta", 0.4493, 0.0819, 0.8013], ["N", 0.7046, 0.7666, 0.7601], ["Ta", 0.3163, 0.4336, 0.8891], ["O", 0.3135, 0.1665, 0.7346], ["O", 0.6927, 0.8546, 0.0146], ["O", 0.5421, 0.6728, 0.0768], ["La", 0.7794, 0.1615, 0.1768], ["N", 0.0372, 0.0516, 0.6401], ["O", 0.1117, 0.5566, 0.3042], ["O", 0.1325, 0.5314, 0.5966], ["O", 0.4132, 0.07, 0.9604], ["O", 0.7803, 0.3153, 0.861], ["O", 0.1684, 0.269, 0.3358], ["O", 0.9788, 0.9799, 0.4073], ["N", 0.8319, 0.6132, 0.5699], ["La", 0.964, 0.8074, 0.2718], ["N", 0.7109, 0.5972, 0.9529], ["N", 0.9287, 0.7305, 0.044], ["N", 0.8451, 0.8836, 0.6046], ["O", 0.4674, 0.7351, 0.8806], ["O", 0.9194, 0.6273, 0.8162], ["O", 0.2401, 0.1161, 0.5111], ["Ta", 0.65, 0.5532, 0.1219], ["Ta", 0.2298, 0.3105, 0.1961], ["La", 0.5199, 0.4082, 0.3658], ["La", 0.0245, 0.1852, 0.4635], ["O", 0.789, 0.1573, 0.3946], ["O", 0.6177, 0.0132, 0.1837], ["N", 0.3645, 0.1989, 0.1971], ["Ta", 0.8778, 0.5894, 0.9767], ["O", 0.5569, 0.2031, 0.7808], ["Ta", 0.3385, 0.1061, 0.3707], ["Ta", 0.7358, 0.641, 0.4296], ["O", 0.1975, 0.897, 0.5745], ["O", 0.5972, 0.2455, 0.2476], ["O", 0.1029, 0.2983, 0.6067], ["O", 0.2719, 0.7131, 0.4313], ["O", 0.9218, 0.3521, 0.3394], ["O", 0.4515, 0.9946, 0.4034], ["O", 0.0079, 0.1965, 0.8641], ["Ta", 0.9474, 0.0566, 0.7875], ["La", 0.9883, 0.4256, 0.7073], ["O", 0.0524, 0.7653, 0.4485], ["O", 0.3182, 0.4466, 0.2187], ["O", 0.6045, 0.9457, 0.5841], ["La", 0.0899, 0.791, 0.8793], ["O", 0.6055, 0.1725, 0.0174], ["O", 0.3809, 0.4356, 0.7461], ["O", 0.2925, 0.7078, 0.669], ["O", 0.0365, 0.9474, 0.0527], ["La", 0.2355, 0.0175, 0.0772], ["Ta", 0.7115, 0.1777, 0.8608], ["O", 0.9212, 0.2639, 0.0898], ["O", 0.777, 0.7946, 0.3719], ["O", 0.1613, 0.9849, 0.8227], ["O", 0.3819, 0.962, 0.699], ["O", 0.4525, 0.882, 0.0727], ["Ta", 0.8637, 0.7238, 0.6835], ["N", 0.8058, 0.0745, 0.9751], ["Ta", 0.8742, 0.9262, 0.0221], ["O", 0.8693, 0.306, 0.5902], ["Ta", 0.6284, 0.7389, 0.9067], ["O", 0.2481, 0.8151, 0.0079], ["O", 0.8934, 0.6053, 0.32], ["O", 0.0872, 0.411, 0.1383], ["O", 0.3095, 0.5822, 0.9638], ["O", 0.1671, 0.2199, 0.0609], ["Ta", 0.3781, 0.721, 0.0362], ["Ta", 0.0353, 0.3047, 0.9896], ["Ta", 0.7583, 0.3037, 0.4749], ["Ta", 0.7064, 0.9362, 0.708], ["O", 0.8438, 0.9565, 0.1897], ["La", 0.2906, 0.3405, 0.5816], ["O", 0.1678, 0.3793, 0.8633], ["O", 0.3347, 0.678, 0.1951], ["N", 0.915, 0.9029, 0.8471], ["O", 0.3997, 0.255, 0.4251], ["O", 0.976, 0.4526, 0.9369], ["Ta", 0.2706, 0.5874, 0.3203], ["O", 0.3488, 0.4989, 0.4359], ["Ta", 0.5, 0.2646, 0.1123], ["N", 0.0384, 0.7598, 0.6725]]}, "structure_after_r2scan": {"lattice_angstrom": [[11.317, -0.035, 0.086], [-0.035, 11.64, 0.024], [0.086, 0.024, 11.377]], "sites_fractional": [["O", 0.5816, 0.6691, 0.5152], ["Ta", 0.2158, 0.0304, 0.6654], ["N", 0.5995, 0.9882, 0.8437], ["O", 0.2407, 0.0436, 0.2604], ["Ta", 0.9579, 0.4759, 0.2457], ["Ta", 0.0086, 0.8985, 0.5492], ["N", 0.5488, 0.434, 0.1267], ["Ta", 0.1582, 0.6867, 0.5826], ["O", 0.4231, 0.323, 0.9729], ["O", 0.7028, 0.454, 0.4217], ["La", 0.4526, 0.7678, 0.6535], ["O", 0.6342, 0.6013, 0.2803], ["O", 0.8297, 0.4982, 0.1254], ["O", 0.6031, 0.2562, 0.4948], ["N", 0.8053, 0.0872, 0.7257], ["La", 0.666, 0.9696, 0.3868], ["Ta", 0.5679, 0.9877, 0.0261], ["Ta", 0.4529, 0.0875, 0.7982], ["N", 0.6969, 0.7698, 0.7594], ["Ta", 0.3424, 0.439, 0.893], ["O", 0.3158, 0.1642, 0.7283], ["O", 0.6929, 0.861, 0.0122], ["O", 0.5431, 0.6805, 0.0773], ["La", 0.7971, 0.1542, 0.1666], ["N", 0.036, 0.047, 0.6384], ["O", 0.1052, 0.5568, 0.3134], ["O", 0.1229, 0.5329, 0.6018], ["O", 0.4191, 0.0784, 0.9615], ["O", 0.7918, 0.3125, 0.8329], ["O", 0.1621, 0.2685, 0.3323], ["O", 0.9824, 0.9733, 0.4049], ["N", 0.826, 0.6047, 0.5707], ["La", 0.9502, 0.7973, 0.2794], ["N", 0.7094, 0.5974, 0.9531], ["N", 0.931, 0.7241, 0.0396], ["N", 0.8406, 0.8762, 0.5962], ["O", 0.4706, 0.7344, 0.8707], ["O", 0.9097, 0.6206, 0.8092], ["O", 0.2306, 0.1061, 0.509], ["Ta", 0.6481, 0.5574, 0.1254], ["Ta", 0.2321, 0.3201, 0.1986], ["La", 0.5009, 0.4016, 0.3617], ["La", 0.0136, 0.1789, 0.4653], ["O", 0.7979, 0.1423, 0.3811], ["O", 0.6156, 0.0229, 0.1773], ["N", 0.3863, 0.2315, 0.211], ["Ta", 0.8795, 0.5856, 0.9732], ["O", 0.5679, 0.2025, 0.7699], ["Ta", 0.3378, 0.1228, 0.3696], ["Ta", 0.7198, 0.6306, 0.4363], ["O", 0.195, 0.8892, 0.5873], ["O", 0.6348, 0.264, 0.2377], ["O", 0.0819, 0.3013, 0.6089], ["O", 0.2768, 0.7053, 0.4527], ["O", 0.909, 0.3498, 0.3281], ["O", 0.4631, 0.0296, 0.3902], ["O", 0.0223, 0.2025, 0.8641], ["Ta", 0.9624, 0.0509, 0.803], ["La", 0.9472, 0.4196, 0.6944], ["O", 0.0564, 0.7646, 0.4481], ["O", 0.3136, 0.4603, 0.2265], ["O", 0.6005, 0.9426, 0.5912], ["La", 0.0945, 0.7835, 0.8687], ["O", 0.6252, 0.1741, 0.0101], ["O", 0.3954, 0.4554, 0.7436], ["O", 0.2635, 0.7044, 0.7091], ["O", 0.0413, 0.9396, 0.0509], ["La", 0.2309, 0.0171, 0.0658], ["Ta", 0.7212, 0.1753, 0.8486], ["O", 0.93, 0.2731, 0.0817], ["O", 0.7582, 0.7834, 0.376], ["O", 0.1456, 0.9958, 0.8252], ["O", 0.3788, 0.9589, 0.714], ["O", 0.4507, 0.8823, 0.0688], ["Ta", 0.8551, 0.7189, 0.6794], ["N", 0.8338, 0.0731, 0.9623], ["Ta", 0.878, 0.9198, 0.0185], ["O", 0.8483, 0.2973, 0.5659], ["Ta", 0.6313, 0.7395, 0.913], ["O", 0.2489, 0.8125, 0.0009], ["O", 0.8833, 0.5977, 0.3208], ["O", 0.0926, 0.4194, 0.1384], ["O", 0.3265, 0.5795, 0.978], ["O", 0.1802, 0.2284, 0.0632], ["Ta", 0.375, 0.722, 0.0479], ["Ta", 0.0504, 0.3124, 0.9821], ["Ta", 0.7467, 0.2938, 0.4418], ["Ta", 0.7157, 0.9391, 0.7043], ["O", 0.8402, 0.9459, 0.185], ["La", 0.2717, 0.3563, 0.5994], ["O", 0.1936, 0.3826, 0.8727], ["O", 0.3247, 0.6897, 0.2045], ["N", 0.9165, 0.895, 0.8428], ["O", 0.377, 0.2668, 0.4462], ["O", 0.9831, 0.4544, 0.9285], ["Ta", 0.2643, 0.5912, 0.3319], ["O", 0.3392, 0.4975, 0.4451], ["Ta", 0.5209, 0.2715, 0.11], ["N", 0.0263, 0.7582, 0.669]]}, "run_times": ["r²SCAN and HSE06 on the channel's crystal in our DFT code (4 atoms): 11 s on 16 vCPUs (Intel Xeon).", "melt, quench and vibrations of the glass with PET-MAD, 6 runs (99 atoms): 1,516 to 1,708 s each on 4 vCPUs (AMD EPYC).", "r²SCAN relaxation of the glass in our DFT code, 6 runs (99 atoms): 224 to 492 s each on 16 vCPUs (AMD EPYC, Intel Xeon).", "levels of the glass in our DFT code, once with HSE06 and twice with dielectric-dependent PBE0, 6 runs (99 atoms): 242 to 679 s each on 16 vCPUs (AMD EPYC, Intel Xeon).", "melt and quench of the insulator on the channel with PET-MAD, 10 runs (275 atoms): 923 to 1,655 s each on 16 vCPUs (AMD EPYC, Intel Xeon).", "r²SCAN relaxation of the stack in our DFT code, 10 runs (365 atoms): 432 to 1,088 s each on 16 vCPUs (Intel Xeon)."]}